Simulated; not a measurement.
{"fragment": "C2H5", "formula": "C2H5", "covered_by": "CH3*, 6 in the cell, or 5.9 a nm²", "face": "Ru(0001)", "about": "Part of a network of reactions for the thermal atomic layer deposition of Ru on itself. The slab was cut from the crystal at rev-vdW-DF2's lattice (a = 2.711, c = 4.276 Å), and is 6.4 Å thick, with its lowest 50% of atoms held. In rev-vdW-DF2's tests of this slab with Cl, CO and an adatom, a finer k-mesh than the energies' moved an energy of adsorption by up to 0.01 eV (0.5%), a wider cell (where the site was the same) by 0.01 eV (0.6%), and more held layers by 0.07 eV (3.3%), where the percentages are of those energies' mean size.", "method": "Plane-wave PAW DFT in our DFT code. rev-vdW-DF2 made the structures and vibrations, from starts that learned potentials proposed, and r²SCAN+rVV10, optB88-vdW and RPBE are single points on those structures. optB88-vdW is close kin to rev-vdW-DF2, so their agreement shows little. RPBE has no dispersion, so it binds large fragments too weakly, to the slab and to each other. A star marks what is adsorbed. Energies are electronic, with no zero-point energy unless they say so. PET-MAD ran with D3 dispersion. The slab is Ru64, with its lowest 32 atoms held, in a cell of 1.02 nm² by 22.5 Å, with a dipole correction. Its k-mesh is 2×2 shifted for structures and 3×3 shifted for energies, which are extrapolated from a Gaussian smearing of 0.2 eV. Each energy had a search for lower electronic states. rev-vdW-DF2's also tested for a magnet, and the other methods have spin only where it found one. In a bond or a structure the slab's atoms are marked (s) and the layer's (l), and z is from the slab's highest atom under the layer alone. Atoms count as bonded within 1.22 times the sum of their covalent radii plus 0.1 Å, and hollows of different stacking aren't told apart. Wavenumbers are with the slab held still, so by the reduced mass the stretch of a bond to one of its atoms is too low, by up to about half where that atom is much the lighter. The layer is held still too, so the stretch of a heavy atom's bond to one of its light atoms can be several times too low. The layer's copies are spectators, and whatever the equation names is added to them. Every structure has that same count, which stay whole on the slab but are arranged anew, and its energy is taken against the layer alone, as its own search arranged it, which needn't be the lowest way. What is added can squeeze the spectators into the rest of a small cell, which can cost more than on a wide face at this coverage. Only a metal atom that is added, bare or in a complex, may bond to spectators, and not if one of its ligands is their like. Any other bond to one counts as another species, and so as another step. Whether such a layer would form, or last at a process's temperature, isn't tested here.", "the_layer_alone_in_rev-vdW-DF2": {"copies_by_their_bonds": {"C to 3 Ru": 4, "C to 2 Ru": 2}}, "known_errors": ["Against 9 binding energies of H, O and small molecules on Ru, Rh and Ir, derived from measurements, the mean absolute error was 0.33 eV (29% of the mean size) in rev-vdW-DF2, 0.49 (43%) in r²SCAN+rVV10, 0.33 (29%) in optB88-vdW and 0.29 (25%) in RPBE. In rev-vdW-DF2, all of them were too strong. RPBE's error is mostly that of NH₃ and two alkanes, which it binds too weakly or not at all. In rev-vdW-DF2, 7 differences between them of over 0.2 eV (0.61 on average) were 25% off, and 100% had the right sign. So rev-vdW-DF2 missed our pass mark (0.2 eV and 25%, with differences under 50% off and 85% right in sign). Trends between faces are barely tested. No measured case had a halogen, a precursor or a large ligand, or was on Mo or a compound.", "That check is of clean faces. Among spectators only two values were checked, water's binding among O on Ru and CO's barrier to burning among O on Rh (with 0.44 of a layer, against the measured 0.5), and the mean absolute error was 0.18 eV (20% of the mean size) in rev-vdW-DF2, 0.33 (37%) in r²SCAN+rVV10, 0.18 (21%) in optB88-vdW and 0.27 (30%) in RPBE. These are too few for a pass.", "A lower arrangement may exist. A fragment that is no step's reactant has seldom had such a start.", "Of 161 random states and tops on covered faces, a search twice as long from another seed found one lower by over 0.1 eV for 29 (18%), by 1.12 eV at most, and only a higher one for 25. It found one for 1 of the 2 that had none.", "In 14 random cases with no spin in the narrower cells, VASP's r²SCAN+rVV10 gave the saddles' heights over their two ends within 0.008 eV of this program's on average (1.0% of their mean size), and 0.04 eV at worst."], "search": "The learned potential PET-MAD relaxed 72 starts, and then 32 changes to the lowest. Some were set aside, as a spectator broke up (16 starts); a spectator rose out of contact with the slab (5 starts); it broke up (1 start). Another learned potential relaxed the lowest again. DFT relaxed 5 of the proposed structures.", "reaction": "2 CH4(g) → C2H5* + 1.5 H2(g)", "its_energy_eV": {"covered": {"rev-vdW-DF2": 1.13, "r²SCAN+rVV10": 1.2, "optB88-vdW": 0.99, "RPBE": 2.12, "range": "1.13 eV, 83% of their mean size (0.21 eV without RPBE)", "signs": "agree"}, "clean": {"rev-vdW-DF2": 0.74, "r²SCAN+rVV10": 0.72, "optB88-vdW": 0.82, "RPBE": 1.64}}, "rise_from_the_clean_face_eV": {"rev-vdW-DF2": 0.39, "r²SCAN+rVV10": 0.48, "optB88-vdW": 0.16, "RPBE": 0.48, "range": "0.32 eV, 85% of their mean size (0.32 eV without RPBE)", "signs": "agree"}, "in_rev-vdW-DF2": {"bonded": "C to 1 Ru", "bonded_on_the_clean_face": "C to 3 Ru; H to 1 Ru (×2)", "bonds_to_the_slab_Å": {"C1–Ru(s)": [2.16]}, "own_bonds_Å": {"C1–H2": 1.1, "C1–H3": 1.1, "C1–C4": 1.52, "C4–H5": 1.11, "C4–H6": 1.14, "C4–H7": 1.1}, "bader_charge_e": -0.26, "bader_charges_e": {"C1": -0.17, "H2": -0.03, "H3": -0.01, "C4": 0.0, "H5": 0.01, "H6": -0.05, "H7": -0.01}, "work_function_eV": {"the_layer_alone": 3.84, "with_it": 4.05}, "wavenumbers_cm-1": "118 149 199 222 293 417 579 852 917 980 1078 1178 1321 1373 1403 1461 2562 2894 2927 2965 3004", "to_the_nearest_spectators_Å": ["H7–H(l) 2.03", "H2–H(l) 2.15", "H2–H(l) 2.21"], "structure_Å": "C1 0.00 0.00 2.16; H2 0.71 -0.78 2.47; H3 -0.97 -0.25 2.63; C4 0.49 1.36 2.63; H5 1.01 1.32 3.61; H6 1.31 1.81 1.97; H7 -0.30 2.11 2.71; Ru(s) -0.26 -0.25 0.02; H(l) -2.21 1.75 2.11; H(l) 0.54 -2.90 2.10; H(l) 2.88 -0.58 2.12"}, "run_times": ["a search for a fragment's layers with the learned potential PET-MAD (120 atoms): 2,572 s on 16 vCPUs (AMD EPYC).", "anneals by molecular dynamics, and relaxations with a learned potential, and not DFT (88 atoms): 100 s on one shared H100.", "relaxations with a learned potential, and not DFT, 2 runs (88 to 95 atoms): 1 to 2 s each on one shared H100.", "rev-vdW-DF2 relaxation of a slab in our DFT code, 9 runs (88 to 95 atoms): 51 to 204 s each on 16 vCPUs (AMD EPYC, Intel Xeon).", "rev-vdW-DF2 single point on a slab in our DFT code, with a search for lower electronic states, 4 runs (88 to 95 atoms): 33 to 875 s each on 16 vCPUs (AMD EPYC, Intel Xeon).", "a search for a fragment's poses with the learned potential PET-MAD (71 atoms): 97 s on 16 vCPUs (AMD EPYC).", "a search for a fragment's poses among spectators with the learned potential PET-MAD (95 atoms): 395 s on 16 vCPUs (AMD EPYC).", "r²SCAN+rVV10 single point on a slab in our DFT code, with a search for lower electronic states, 2 runs (88 to 95 atoms): 124 to 298 s each on 16 vCPUs (AMD EPYC, Intel Xeon).", "optB88-vdW single point on a slab in our DFT code, with a search for lower electronic states, 2 runs (88 to 95 atoms): 43 to 165 s each on 16 vCPUs (AMD EPYC, Intel Xeon).", "RPBE single point on a slab in our DFT code, with a search for lower electronic states, 2 runs (88 to 95 atoms): 45 to 149 s each on 16 vCPUs (AMD EPYC, Intel Xeon).", "rev-vdW-DF2 force constants of an adsorbate by finite differences in our DFT code, 2 runs (95 atoms): 342 to 445 s each on 16 vCPUs (AMD EPYC)."]}